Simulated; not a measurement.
{"property": "XPS core-level shifts at a defect", "host": "zinc-blende GaP", "formula": "GaP", "space_group": "F-43m", "defect": "Te on a site of P next to a vacancy of Ga", "symbol": "Te_P–v_Ga(-2)", "charge": -2, "series": ["Core-level shifts of Te in zinc-blende GaP", "Core-level shifts of the host's atoms around a guest on a site of P next to a vacancy of Ga in zinc-blende GaP"], "method": "Every value is calculated by DFT, and not measured, in the plane-wave PAW program VASP 6.6.1. The cell has 216 sites, on a lattice from r²SCAN in our DFT code, with one mean-value k-point, a cutoff of 410 eV, a finer grid for the density than usual and the PAW files Ga_GW, P_GW and Te_GW. The Ga that gets a hole has Ga_d_GW instead, whose d shell is in the valence, both with the hole and without, but not in the relaxation or the table of atoms. The start is the lowest state of this charge in an earlier search of many sites, shapes and spins, in r²SCAN and HSE06. Its relaxation is in the meta-GGA r²SCAN, as a closed shell. That state's bonds, charges and core levels are used to choose at most three atoms, within 5.5 Å of the defect. On that structure, r²SCAN, the screened hybrid HSE06 and the GGA PBEsol give each one's binding energy as the difference of two total energies (ΔSCF), without and with a whole core hole. Its electron leaves the cell, the valence electrons relax, and the atoms and the other core electrons are held. The hole has no spin, and there is no spin–orbit coupling. Such an energy holds a constant of the PAW file, so only its shift is given, from a reference in the same supercell. Our own code aligns each cell with the perfect one by its far atoms' core levels, and takes out the potential of a charged defect's images, as Kumagai and Oba's point charges (Phys. Rev. B 89, 195205) in the crystal's calculated static permittivity. Bader charges are from critic2, with the smooth valence density summed in the whole density's basins, so they can differ from all-electron ones. The warm-ups start from neutral atoms' density, which in a charged cell draws a harmless warning from VASP's mixer (BRMIX).", "definitions": "A positive shift is to a higher binding energy. It's that between two peaks of one sample, with one Fermi level, in the limit of few defects. A defect that moves the Fermi level also moves all the peaks together, which isn't counted. A charged defect's own potential is counted, with no screening by free carriers or by a nearby defect of the other sign. The initial-state part is from the Kohn–Sham core level in the ground state, and the screening part is the rest, which is negative where the electrons screen the hole better than at the reference. The final state is the one that an SCF with a closed shell reached, and there are no satellites, widths or intensities. Few atoms lie beside a dilute defect, so a shift doesn't show that its peak could be seen. A small v is a vacancy.", "lab_check": "This method missed its lab check, whose mark was a mean miss of 25%. On 36 shifts of a host's atom with one or two known bonds changed, r²SCAN's mean miss was 0.63 eV, or 56% of the measured shifts' mean size (59% in HSE06 and 52% in PBEsol). Of the 34 that were measured at 0.3 eV or more, it gave 33 the right sign and 1 almost no shift, but it gave the smaller shift of Si–H in silicon the wrong sign. All are lines of O, C, Si, Ge or As, so no metal's line was checked, and none was measured at a lone defect in a bulk crystal. They are of the same bond at a surface, at an interface or in a film, where its strain, screening and charge differ. Our shift was too large in 13 of the 14 where our defect was charged (mostly O–H), and too small in 15 of the 22 where it was neutral. On 6 shifts between two forms of a guest, mostly in heavily doped or implanted samples, r²SCAN's mean miss was 2.55 eV (89%), with every sign right. Most of that miss is from two shifts in SiO₂ between forms of opposite charge, which it made about 2.5 times too large.", "known_error": "In our tests in r²SCAN, a cell about twice as large moved 35 shifts at 16 charged defects by a mean 0.02 eV (1.5% of their mean size) and at most 0.08, and 12 shifts at 6 neutral ones by a mean 0.04 eV (6%) and at most 0.15, at a deep defect in silicon. A cutoff of 600 eV with harder PAW files for the light elements moved 20 shifts by a mean 0.01 eV (0.7%). Like atoms' core levels in the perfect cells differ by up to 0.04 eV, and mostly by under 0.01, so a shift of under 0.1 eV means little. Searching 61 defects again, with three times the random moves, found a lower state at 7 of their 183 stable charges (4%).", "notes": ["With one k-point, atoms that should be alike beside a deep defect in silicon can differ in their places and shifts, and the most shifted of them is the one given. This host has shown the same error.", "In our tests on a few gas molecules, the frozen core of this PAW file for P made P 2p shifts about 8% larger than all-electron ΔSCF's in PySCF."], "lines": [{"line": "Te 3d", "atom": "Te1", "which": "the defect's own Te", "neighbours_in_r²SCAN": "3 Ga at 2.61 Å", "Bader_charge_in_r²SCAN_e": -0.32, "against": "the line of Te_P(+1) in the same crystal", "shift_eV": {"r²SCAN": -1.33, "HSE06": -1.34, "PBEsol": -1.23}, "agreement_between_methods": "The three methods agree on the sign. They span 0.11 eV, or 8% of their mean size.", "parts_in_r²SCAN_eV": {"initial_state": -1.33, "screening": 0.0}, "alignment_and_images_included_in_r²SCAN_eV": -0.67, "reference_sites_in_r²SCAN": [{"neighbours": "4 Ga at 2.64 Å", "Bader_charge_e": -0.48}]}, {"line": "Ga 2p", "atom": "Ga5", "which": "the Ga whose bonds the defect changes most, or one of several such, which is on or near a site of its own, 2.6 Å from the nearest part of the defect", "neighbours_in_r²SCAN": "3 P at 2.35 to 2.36 Å and 1 Te at 2.61 Å", "Bader_charge_in_r²SCAN_e": 0.73, "against": "the line of Ga in the perfect crystal", "shift_eV": {"r²SCAN": -0.46, "HSE06": -0.45, "PBEsol": -0.44}, "agreement_between_methods": "The three methods agree on the sign. They span 0.02 eV, or 4% of their mean size.", "parts_in_r²SCAN_eV": {"initial_state": -0.4, "screening": -0.06}, "alignment_and_images_included_in_r²SCAN_eV": -0.41, "reference_sites_in_r²SCAN": [{"neighbours": "4 P at 2.36 Å", "Bader_charge_e": 0.8}]}, {"line": "P 2p", "atom": "P3", "which": "the P whose bonds the defect changes most, or one of several such, which is on or near a site of its own, 2.2 Å from the nearest part of the defect", "neighbours_in_r²SCAN": "3 Ga at 2.31 to 2.32 Å", "Bader_charge_in_r²SCAN_e": -0.7, "against": "the line of P in the perfect crystal", "shift_eV": {"r²SCAN": -1.39, "HSE06": -1.4, "PBEsol": -1.27}, "agreement_between_methods": "The three methods agree on the sign. They span 0.13 eV, or 10% of their mean size.", "parts_in_r²SCAN_eV": {"initial_state": -1.38, "screening": -0.01}, "alignment_and_images_included_in_r²SCAN_eV": -0.41, "reference_sites_in_r²SCAN": [{"neighbours": "4 Ga at 2.36 Å", "Bader_charge_e": -0.8}]}], "structure_in_r²SCAN": {"shape": "One Te lies 0.37 Å from a 4-fold site of P, with 3 Ga at 2.61 Å. A 4-fold site of Ga is empty, 1.99 Å from the Te.", "largest_force_eV_per_Å": 0.02, "triplet_above_the_closed_shell_at_this_structure_and_k_point_eV": 1.79, "nearest_and_most_shifted_atoms": {"columns": "atom, x, y and z (Å from the defect's middle), Bader charge (e), and initial-state shift (eV; Ga 2p, P 2p and Te 3d) from its own site in the perfect crystal, or for one of the defect's own atoms from its reference. The initial-state shifts of Ga are rough here, with the d shell frozen, which has moved them by up to 0.6 eV, or more than their size", "rows": ["Te1 -0.574 0.574 -0.574 -0.32 -1.33", "P2 1.832 -1.832 -0.691 -0.70 -1.38", "P3 -0.691 -1.833 1.832 -0.70 -1.38", "P4 1.833 0.691 1.833 -0.70 -1.38", "Ga5 -2.204 2.205 0.644 +0.73 -0.37", "Ga6 0.644 2.205 -2.204 +0.73 -0.37", "Ga7 -2.204 -0.644 -2.204 +0.73 -0.37", "Ga8 3.236 -3.236 0.503 +0.78 -0.75", "Ga9 0.503 -3.236 3.236 +0.78 -0.75", "Ga10 3.236 -0.503 3.236 +0.78 -0.75", "Ga11 -2.087 -0.657 3.253 +0.77 -0.71", "Ga12 0.657 2.087 3.253 +0.77 -0.72", "Ga13 3.253 -0.657 -2.087 +0.77 -0.71", "Ga14 3.254 2.087 0.657 +0.77 -0.72", "Ga15 0.657 -3.253 -2.087 +0.77 -0.71", "Ga16 -2.087 -3.254 0.657 +0.77 -0.72"]}, "references": {"Te_P(+1)": "One Te lies on a 4-fold site of P, with 4 Ga at 2.64 Å."}, "primitive_cell_Å": ["2.7260 -2.7260 0.0000", "-2.7260 0.0000 -2.7260", "2.7260 2.7260 0.0000"], "supercell_matrix": [[-3, -6, -3], [-3, 0, 3], [-3, 0, -3]], "nearest_image_Å": 16.4}, "run_times": ["r²SCAN relaxation in VASP, with core levels and a triplet's single point, 2 runs (215 to 216 atoms): 816 to 1,466 s each on 16 vCPUs (AMD EPYC).", "r²SCAN relaxation of the perfect cell in VASP, with core levels (216 atoms): 505 s on 16 vCPUs (AMD EPYC).", "r²SCAN single point in VASP, and its Bader charges in critic2, 3 runs (215 to 216 atoms): 823 to 923 s each on 16 vCPUs (AMD EPYC).", "r²SCAN single points without a core hole and with each, in VASP, from a semilocal warm-up, 5 runs (215 to 216 atoms): 791 to 1,154 s each on 16 vCPUs (AMD EPYC, Intel Xeon).", "HSE06 single point without a core hole, in VASP, from a semilocal warm-up, 5 runs (215 to 216 atoms): 1,605 to 2,144 s each on 16 vCPUs (AMD EPYC).", "HSE06 single point with a core hole, in VASP, from a semilocal warm-up, 6 runs (215 to 216 atoms): 1,673 to 4,377 s each on 16 vCPUs (AMD EPYC, Intel Xeon).", "PBEsol single points without a core hole and with each, in VASP, from a semilocal warm-up, 5 runs (215 to 216 atoms): 366 to 1,029 s each on 16 vCPUs (AMD EPYC, Intel Xeon).", "PBEsol single point without a core hole, in VASP, from a semilocal warm-up (216 atoms): 176 s on 16 vCPUs (Intel Xeon)."]}